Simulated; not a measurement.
{"material": "amorphous Al₀.₆Sr₀.₄O₁.₃ on Ge", "family": "amorphous insulators on silicon, germanium and other cubic channels", "design": {"channel": "Ge", "host": "Al", "guest": "Sr", "share": 0.4, "nitrogen": 0}, "what": "one periodic stack of amorphous Al₀.₆Sr₀.₄O₁.₃ and Ge(001), with two interfaces", "formula": "Al36Sr24Ge88O94", "method": "A stack is periodic, with two abrupt interfaces on Ge(001), and has no native oxide, interlayer, hydrogen or fixed charge. The insulator has just enough extra anions to take the electrons of the faces' cut bonds. The insulator was melted and quenched between the faces by the learned potential PET-MAD, with every mass set to 25 u, under restraints that keep the channel whole, its back bonds free of anions, the anions apart and the film unpolarised. Then r²SCAN relaxed it for up to about eight steps at one k-point, with the channel's inner planes held, and lined up the two sides by the potentials at their atoms. The insulator's edges are medians over 6 cells of the glass alone, which PET-MAD quenched and r²SCAN relaxed. They are from PBE0 with 1/ε∞ of exact exchange, in one snapshot of PET-MAD's zero-point and 300 K vibrations. The channel's edges are HSE06's at r²SCAN's lattice, with the valence edge raised as spin–orbit coupling raises r²SCAN's. The code is our DFT code, but for the channel's lattice and spin–orbit shift and the glass's ε∞, which are VASP's.", "check_against_measurements": {"summary": "This method failed its check, against internal photoemission from one group on 12 channels and photoemission from seven groups on silicon. Between channels, a change in the insulator's conduction edge over the channel's valence edge was 0.68 eV off (root mean square), where 0.5 was allowed and predicting no change gives 0.70. A change of insulator was 0.69 eV off for electrons, against 0.64, and 0.87 for holes, against 0.92. Without silica, both were about twice as far off as predicting no change. Against internal photoemission, the conduction edges of insulators other than silica lay 0.5 eV too low on silicon, on average, and 0.5 eV too high on germanium. Barriers for holes were 0.7 eV too high on average, and Al₂O₃'s and HfO₂'s on silicon 0.9 to 2.3 eV too high. Nine of the alloy channels weren't compared, SiGe among them. The channel's gap, which the barrier for electrons subtracts, is unchecked, as are the density, the permittivity and the bonds.", "properties": {}}, "caveats": ["The potential feels no long-range field, and it sets where the ions near the interface end up, and so the interface's dipole. Melting eight pairs again in r²SCAN moved their mean barriers by up to 0.7 eV, and the standard errors leave that out.", "A stack has a gap if r²SCAN gives it over 0.3 eV at its one k-point. The others are averaged in, and the mean is unsound if they are the majority.", "By our own rule, a cell is partly crystallised if its cations' strongest Bragg peak is over half a perfect crystal's. Glassy ones have 0.15 to 0.4 of it, and some lie between.", "The hybrid's gaps of these glasses can miss those of real films by about 2 eV either way. Silica's is 9.9 eV against a measured 8.9 (Afanas'ev and Stesmans, 2000)."], "against_photoemission": "This very pair wasn't compared. In the check's Al₂O₃ on Ge, the insulator's conduction edge over the channel's valence edge is 0.58 eV above one group's measured value, and the barrier for holes is 0.48 eV above what follows from that group's gap of the insulator. This design may miss by another amount.", "this_stack": {"electron_barrier_ev": 2.242, "hole_barrier_ev": 3.295, "r2scan_gap_at_one_k_point_ev": 0.967}, "mean_of_all_stacks": {"electron_barrier_ev": 2.557, "hole_barrier_ev": 2.981, "percent_with_a_gap": 100.0}, "partly_crystallised": false, "strongest_bragg_peak_of_the_cations": 0.148, "mean_atom_of_the_channel_faces": {"bonds_to_insulator_anions": 2.0, "bonds_to_insulator_cations": 0.0, "bonds_along_the_face": 0.0, "share_with_under_four_bonds": 0.0}, "largest_force_left_ev_angstrom": 0.074, "quench_ps": 13.8, "structure_from_learned_potential": {"lattice_angstrom": [[11.361, 0.0, 0.0], [0.0, 11.361, 0.0], [0.0, 0.0, 34.462]], "sites_fractional": [["Ge", 0.9875, 0.9636, 0.4143], ["Ge", 0.255, 0.2826, 0.4067], ["Ge", 0.9689, 0.4873, 0.4116], ["Ge", 0.2708, 0.7783, 0.4166], ["Ge", 0.473, 0.006, 0.4139], ["Ge", 0.7597, 0.2557, 0.409], ["Ge", 0.4916, 0.4787, 0.4074], ["Ge", 0.7579, 0.7599, 0.4138], ["Ge", 0.1142, 0.3876, 0.3679], ["Ge", 0.3622, 0.1301, 0.3698], ["Ge", 0.1276, 0.8687, 0.3709], ["Ge", 0.3815, 0.6365, 0.3739], ["Ge", 0.623, 0.3647, 0.3671], ["Ge", 0.8809, 0.1146, 0.3737], ["Ge", 0.6208, 0.8849, 0.3756], ["Ge", 0.8637, 0.6261, 0.3701], ["Ge", 0.9979, 0.2469, 0.3305], ["Ge", 0.2448, 0.9981, 0.3296], ["Ge", 0.999, 0.7455, 0.3303], ["Ge", 0.2528, 0.5099, 0.3309], ["Ge", 0.4951, 0.244, 0.3283], ["Ge", 0.7492, 0.9999, 0.3316], ["Ge", 0.504, 0.7557, 0.3316], ["Ge", 0.7463, 0.4976, 0.329], ["Ge", 0.125, 0.125, 0.2885], ["Ge", 0.375, 0.375, 0.2885], ["Ge", 0.125, 0.625, 0.2885], ["Ge", 0.375, 0.875, 0.2885], ["Ge", 0.625, 0.125, 0.2885], ["Ge", 0.875, 0.375, 0.2885], ["Ge", 0.625, 0.625, 0.2885], ["Ge", 0.875, 0.875, 0.2885], ["Ge", 0.0, 0.0, 0.2472], ["Ge", 0.25, 0.25, 0.2472], ["Ge", 0.0, 0.5, 0.2472], ["Ge", 0.25, 0.75, 0.2472], ["Ge", 0.5, 0.0, 0.2472], ["Ge", 0.75, 0.25, 0.2472], ["Ge", 0.5, 0.5, 0.2472], ["Ge", 0.75, 0.75, 0.2472], ["Ge", 0.125, 0.375, 0.206], ["Ge", 0.375, 0.125, 0.206], ["Ge", 0.125, 0.875, 0.206], ["Ge", 0.375, 0.625, 0.206], ["Ge", 0.625, 0.375, 0.206], ["Ge", 0.875, 0.125, 0.206], ["Ge", 0.625, 0.875, 0.206], ["Ge", 0.875, 0.625, 0.206], ["Ge", 0.0, 0.25, 0.1648], ["Ge", 0.25, 0.0, 0.1648], ["Ge", 0.0, 0.75, 0.1648], ["Ge", 0.25, 0.5, 0.1648], ["Ge", 0.5, 0.25, 0.1648], ["Ge", 0.75, 0.0, 0.1648], ["Ge", 0.5, 0.75, 0.1648], ["Ge", 0.75, 0.5, 0.1648], ["Ge", 0.125, 0.125, 0.1236], ["Ge", 0.375, 0.375, 0.1236], ["Ge", 0.125, 0.625, 0.1236], ["Ge", 0.375, 0.875, 0.1236], ["Ge", 0.625, 0.125, 0.1236], ["Ge", 0.875, 0.375, 0.1236], ["Ge", 0.625, 0.625, 0.1236], ["Ge", 0.875, 0.875, 0.1236], ["Ge", 0.0011, 0.9965, 0.0803], ["Ge", 0.2503, 0.2555, 0.0816], ["Ge", 0.0044, 0.4997, 0.0791], ["Ge", 0.2554, 0.7461, 0.0821], ["Ge", 0.4976, 0.0019, 0.085], ["Ge", 0.7569, 0.2486, 0.0789], ["Ge", 0.5004, 0.5027, 0.0791], ["Ge", 0.7521, 0.751, 0.0814], ["Ge", 0.1418, 0.3807, 0.0353], ["Ge", 0.3813, 0.1293, 0.0443], ["Ge", 0.1332, 0.8692, 0.0415], ["Ge", 0.3807, 0.6375, 0.0358], ["Ge", 0.6343, 0.383, 0.0384], ["Ge", 0.8876, 0.1218, 0.0348], ["Ge", 0.6143, 0.8773, 0.0441], ["Ge", 0.8954, 0.6458, 0.0393], ["Ge", 0.0544, 0.22, 0.995], ["Ge", 0.2572, 0.0024, 0.0052], ["Ge", 0.0488, 0.7395, 0.9909], ["Ge", 0.2575, 0.5237, 0.9907], ["Ge", 0.5251, 0.2267, 0.0026], ["Ge", 0.7322, 0.9961, 0.0016], ["Ge", 0.4685, 0.8034, 0.9941], ["Ge", 0.7667, 0.5224, 0.0026], ["Al", 0.4492, 0.3675, 0.6547], ["O", 0.2809, 0.4019, 0.6552], ["Sr", 0.9924, 0.7642, 0.4876], ["Sr", 0.1277, 0.1355, 0.4951], ["O", 0.5368, 0.0071, 0.8731], ["Al", 0.5373, 0.0546, 0.8246], ["O", 0.6471, 0.9729, 0.7989], ["O", 0.7154, 0.2154, 0.456], ["Al", 0.5839, 0.3194, 0.8456], ["Al", 0.6043, 0.2179, 0.6736], ["O", 0.2159, 0.815, 0.6739], ["Al", 0.5051, 0.5549, 0.8084], ["O", 0.4653, 0.364, 0.6033], ["Al", 0.1378, 0.9142, 0.8462], ["Sr", 0.8555, 0.4127, 0.6631], ["O", 0.6308, 0.7796, 0.6578], ["O", 0.8256, 0.1667, 0.5853], ["O", 0.6881, 0.9377, 0.5895], ["Al", 0.8376, 0.2193, 0.8803], ["O", 0.4053, 0.996, 0.8051], ["O", 0.2889, 0.6934, 0.6173], ["O", 0.5249, 0.3646, 0.8909], ["O", 0.0293, 0.6624, 0.5644], ["O", 0.6322, 0.3688, 0.6592], ["O", 0.1927, 0.2774, 0.4524], ["Al", 0.2942, 0.7655, 0.7211], ["Al", 0.9148, 0.6852, 0.6601], ["O", 0.2053, 0.7756, 0.8507], ["O", 0.3748, 0.893, 0.4352], ["Sr", 0.2987, 0.1563, 0.8522], ["O", 0.2834, 0.3079, 0.8959], ["O", 0.2068, 0.7145, 0.4572], ["O", 0.7124, 0.2404, 0.8514], ["O", 0.6346, 0.1452, 0.6305], ["Sr", 0.4282, 0.941, 0.5061], ["O", 0.8769, 0.4249, 0.9869], ["O", 0.4617, 0.2564, 0.9574], ["O", 0.2282, 0.1871, 0.6134], ["Al", 0.6955, 0.757, 0.9451], ["O", 0.5035, 0.2096, 0.8196], ["Al", 0.198, 0.0731, 0.5799], ["Sr", 0.9835, 0.7019, 0.8904], ["O", 0.9683, 0.8121, 0.6801], ["O", 0.8179, 0.9649, 0.6468], ["O", 0.4998, 0.0895, 0.4569], ["O", 0.2336, 0.6104, 0.7002], ["O", 0.4461, 0.746, 0.7071], ["Al", 0.1889, 0.6698, 0.6566], ["Sr", 0.9694, 0.1038, 0.8033], ["Al", 0.2716, 0.6789, 0.8182], ["O", 0.7938, 0.3191, 0.9177], ["Sr", 0.3396, 0.5132, 0.5796], ["O", 0.2742, 0.7199, 0.7694], ["Al", 0.7233, 0.5126, 0.7869], ["O", 0.8207, 0.6978, 0.5284], ["Sr", 0.4444, 0.1371, 0.5982], ["O", 0.8421, 0.5981, 0.7983], ["Al", 0.169, 0.3219, 0.6299], ["Al", 0.9082, 0.9505, 0.6913], ["Sr", 0.0189, 0.8956, 0.6098], ["O", 0.3822, 0.4872, 0.5139], ["Al", 0.8734, 0.6518, 0.5715], ["O", 0.7914, 0.1353, 0.7703], ["O", 0.0002, 0.5307, 0.4595], ["O", 0.1948, 0.2993, 0.808], ["O", 0.1515, 0.0951, 0.9792], ["Al", 0.2867, 0.0077, 0.7733], ["O", 0.7536, 0.7349, 0.8986], ["O", 0.3554, 0.9093, 0.9748], ["O", 0.2252, 0.9435, 0.6068], ["O", 0.7284, 0.3965, 0.7529], ["O", 0.941, 0.2237, 0.5133], ["Al", 0.3985, 0.3591, 0.9233], ["O", 0.3572, 0.4005, 0.4177], ["Sr", 0.7579, 0.918, 0.8631], ["Sr", 0.4682, 0.2801, 0.7515], ["Al", 0.915, 0.3835, 0.9403], ["O", 0.7172, 0.6907, 0.4563], ["O", 0.3447, 0.4805, 0.9515], ["O", 0.5361, 0.7786, 0.9481], ["O", 0.1951, 0.544, 0.8222], ["O", 0.4276, 0.671, 0.8298], ["O", 0.9831, 0.9047, 0.8523], ["O", 0.8622, 0.3712, 0.4226], ["Al", 0.5995, 0.1752, 0.4881], ["Sr", 0.0216, 0.0347, 0.9192], ["O", 0.5581, 0.4875, 0.452], ["O", 0.6261, 0.465, 0.8274], ["O", 0.8471, 0.2385, 0.6974], ["O", 0.8816, 0.5061, 0.5918], ["Sr", 0.609, 0.589, 0.7008], ["O", 0.0484, 0.2109, 0.7426], ["Sr", 0.6207, 0.1582, 0.9171], ["Al", 0.5256, 0.8626, 0.6847], ["Al", 0.697, 0.9471, 0.5371], ["O", 0.4297, 0.9274, 0.6488], ["Sr", 0.2249, 0.4959, 0.4703], ["O", 0.0607, 0.9728, 0.4582], ["O", 0.8356, 0.6037, 0.6919], ["O", 0.5957, 0.9403, 0.7217], ["Al", 0.7617, 0.2516, 0.7401], ["O", 0.6333, 0.1804, 0.7213], ["O", 0.6039, 0.0691, 0.5259], ["Sr", 0.9208, 0.7252, 0.7545], ["O", 0.0207, 0.2675, 0.9473], ["O", 0.9781, 0.2226, 0.8604], ["Sr", 0.6669, 0.3473, 0.5839], ["O", 0.2887, 0.1496, 0.7493], ["O", 0.4112, 0.4439, 0.794], ["O", 0.052, 0.3023, 0.6619], ["O", 0.3061, 0.9202, 0.7329], ["O", 0.6016, 0.609, 0.7716], ["Al", 0.2598, 0.4361, 0.795], ["O", 0.1394, 0.426, 0.592], ["O", 0.629, 0.1117, 0.9858], ["O", 0.0482, 0.6146, 0.6416], ["O", 0.1489, 0.6264, 0.9722], ["O", 0.8368, 0.931, 0.7353], ["O", 0.4452, 0.4547, 0.6987], ["Al", 0.9112, 0.1126, 0.5463], ["O", 0.8178, 0.0784, 0.9005], ["Al", 0.0388, 0.5371, 0.5952], ["O", 0.0522, 0.0608, 0.5642], ["O", 0.4462, 0.2182, 0.6708], ["O", 0.6152, 0.8264, 0.518], ["O", 0.2074, 0.9917, 0.8841], ["Al", 0.751, 0.0671, 0.6136], ["O", 0.0199, 0.0524, 0.6801], ["Sr", 0.8329, 0.3853, 0.4924], ["O", 0.8461, 0.9778, 0.5307], ["Al", 0.5274, 0.4573, 0.5013], ["Al", 0.3105, 0.8428, 0.6328], ["Al", 0.6816, 0.6893, 0.5065], ["O", 0.8422, 0.7382, 0.6147], ["O", 0.7096, 0.6081, 0.9634], ["O", 0.5835, 0.3123, 0.5129], ["Al", 0.9951, 0.1986, 0.6953], ["O", 0.2368, 0.3954, 0.743], ["O", 0.8837, 0.8478, 0.4288], ["Sr", 0.1057, 0.3885, 0.8722], ["Sr", 0.4997, 0.8176, 0.7755], ["Al", 0.7054, 0.0132, 0.7514], ["O", 0.6319, 0.551, 0.5242], ["Sr", 0.2633, 0.0612, 0.6826], ["Al", 0.7295, 0.8424, 0.6277], ["O", 0.2994, 0.0747, 0.5419], ["O", 0.1618, 0.9988, 0.8029], ["Sr", 0.38, 0.8627, 0.8964], ["O", 0.0146, 0.8142, 0.9486], ["Sr", 0.7192, 0.5137, 0.8951], ["Al", 0.1814, 0.2549, 0.7594], ["O", 0.9503, 0.4969, 0.9074], ["O", 0.7521, 0.8928, 0.9637], ["Al", 0.2923, 0.47, 0.7022]]}, "structure_after_r2scan": {"lattice_angstrom": [[11.361, 0.0, 0.0], [0.0, 11.361, 0.0], [0.0, 0.0, 34.462]], "sites_fractional": [["Ge", 0.9866, 0.9637, 0.4143], ["Ge", 0.2543, 0.2783, 0.4085], ["Ge", 0.9689, 0.4835, 0.412], ["Ge", 0.2698, 0.7746, 0.4162], ["Ge", 0.4707, 0.001, 0.4133], ["Ge", 0.761, 0.2565, 0.409], ["Ge", 0.4879, 0.4776, 0.4073], ["Ge", 0.7583, 0.759, 0.4112], ["Ge", 0.1158, 0.3837, 0.3691], ["Ge", 0.362, 0.1287, 0.3704], ["Ge", 0.1271, 0.8691, 0.3711], ["Ge", 0.381, 0.6345, 0.3735], ["Ge", 0.6228, 0.3657, 0.3679], ["Ge", 0.881, 0.116, 0.3739], ["Ge", 0.62, 0.8847, 0.3751], ["Ge", 0.8662, 0.6235, 0.3697], ["Ge", 0.9982, 0.2472, 0.3301], ["Ge", 0.245, 0.9978, 0.3293], ["Ge", 0.9997, 0.7455, 0.3297], ["Ge", 0.2518, 0.5076, 0.3307], ["Ge", 0.4953, 0.244, 0.3285], ["Ge", 0.7496, 0.0007, 0.3311], ["Ge", 0.5033, 0.7551, 0.3307], ["Ge", 0.7464, 0.4966, 0.3286], ["Ge", 0.125, 0.125, 0.2885], ["Ge", 0.375, 0.375, 0.2885], ["Ge", 0.125, 0.625, 0.2885], ["Ge", 0.375, 0.875, 0.2885], ["Ge", 0.625, 0.125, 0.2885], ["Ge", 0.875, 0.375, 0.2885], ["Ge", 0.625, 0.625, 0.2885], ["Ge", 0.875, 0.875, 0.2885], ["Ge", 0.0, 0.0, 0.2472], ["Ge", 0.25, 0.25, 0.2472], ["Ge", 0.0, 0.5, 0.2472], ["Ge", 0.25, 0.75, 0.2472], ["Ge", 0.5, 0.0, 0.2472], ["Ge", 0.75, 0.25, 0.2472], ["Ge", 0.5, 0.5, 0.2472], ["Ge", 0.75, 0.75, 0.2472], ["Ge", 0.125, 0.375, 0.206], ["Ge", 0.375, 0.125, 0.206], ["Ge", 0.125, 0.875, 0.206], ["Ge", 0.375, 0.625, 0.206], ["Ge", 0.625, 0.375, 0.206], ["Ge", 0.875, 0.125, 0.206], ["Ge", 0.625, 0.875, 0.206], ["Ge", 0.875, 0.625, 0.206], ["Ge", 0.0, 0.25, 0.1648], ["Ge", 0.25, 0.0, 0.1648], ["Ge", 0.0, 0.75, 0.1648], ["Ge", 0.25, 0.5, 0.1648], ["Ge", 0.5, 0.25, 0.1648], ["Ge", 0.75, 0.0, 0.1648], ["Ge", 0.5, 0.75, 0.1648], ["Ge", 0.75, 0.5, 0.1648], ["Ge", 0.125, 0.125, 0.1236], ["Ge", 0.375, 0.375, 0.1236], ["Ge", 0.125, 0.625, 0.1236], ["Ge", 0.375, 0.875, 0.1236], ["Ge", 0.625, 0.125, 0.1236], ["Ge", 0.875, 0.375, 0.1236], ["Ge", 0.625, 0.625, 0.1236], ["Ge", 0.875, 0.875, 0.1236], ["Ge", 0.998, 0.9972, 0.0814], ["Ge", 0.2492, 0.2554, 0.0827], ["Ge", 0.0027, 0.4988, 0.0803], ["Ge", 0.2547, 0.745, 0.0831], ["Ge", 0.4972, 0.001, 0.0859], ["Ge", 0.7554, 0.2479, 0.0794], ["Ge", 0.5, 0.5015, 0.0801], ["Ge", 0.7503, 0.7511, 0.0826], ["Ge", 0.135, 0.3761, 0.0367], ["Ge", 0.3776, 0.1268, 0.0459], ["Ge", 0.128, 0.8671, 0.044], ["Ge", 0.3762, 0.632, 0.037], ["Ge", 0.6298, 0.3796, 0.039], ["Ge", 0.8817, 0.1171, 0.0351], ["Ge", 0.6098, 0.8726, 0.0452], ["Ge", 0.8898, 0.6426, 0.0413], ["Ge", 0.0499, 0.2123, 0.9975], ["Ge", 0.2531, 0.9982, 0.0083], ["Ge", 0.0402, 0.7364, 0.9948], ["Ge", 0.248, 0.5179, 0.9937], ["Ge", 0.5201, 0.2224, 0.0045], ["Ge", 0.7243, 0.9916, 0.0029], ["Ge", 0.4622, 0.798, 0.9961], ["Ge", 0.7635, 0.5173, 0.0049], ["Al", 0.434, 0.3426, 0.6572], ["O", 0.2637, 0.3763, 0.6573], ["Sr", 0.9906, 0.7446, 0.4814], ["Sr", 0.1147, 0.1342, 0.4974], ["O", 0.5285, 0.99, 0.8737], ["Al", 0.5206, 0.035, 0.8249], ["O", 0.6261, 0.9558, 0.7974], ["O", 0.7141, 0.2122, 0.4554], ["Al", 0.5666, 0.3084, 0.847], ["Al", 0.5896, 0.1922, 0.6764], ["O", 0.1957, 0.7931, 0.6765], ["Al", 0.4835, 0.5411, 0.8109], ["O", 0.4489, 0.3385, 0.6059], ["Al", 0.122, 0.9006, 0.8485], ["Sr", 0.8358, 0.3857, 0.6586], ["O", 0.608, 0.76, 0.6558], ["O", 0.8097, 0.1562, 0.5893], ["O", 0.6613, 0.9215, 0.589], ["Al", 0.8227, 0.2115, 0.8836], ["O", 0.3854, 0.973, 0.8093], ["O", 0.2607, 0.6709, 0.6187], ["O", 0.5054, 0.3484, 0.8926], ["O", 0.0156, 0.6429, 0.5654], ["O", 0.614, 0.343, 0.6623], ["O", 0.1959, 0.271, 0.455], ["Al", 0.2748, 0.7414, 0.7224], ["Al", 0.8913, 0.661, 0.6571], ["O", 0.186, 0.7601, 0.8512], ["O", 0.3727, 0.8894, 0.4349], ["Sr", 0.2848, 0.143, 0.8547], ["O", 0.2658, 0.29, 0.9002], ["O", 0.208, 0.7121, 0.4577], ["O", 0.7026, 0.2455, 0.8544], ["O", 0.6207, 0.1178, 0.634], ["Sr", 0.4227, 0.9361, 0.5053], ["O", 0.8739, 0.4193, 0.9901], ["O", 0.4503, 0.2496, 0.9604], ["O", 0.2142, 0.1613, 0.6178], ["Al", 0.6856, 0.7495, 0.9467], ["O", 0.4924, 0.1913, 0.8219], ["Al", 0.1832, 0.053, 0.5823], ["Sr", 0.9708, 0.6938, 0.8946], ["O", 0.9476, 0.7847, 0.6784], ["O", 0.8044, 0.9379, 0.6435], ["O", 0.4991, 0.0821, 0.457], ["O", 0.21, 0.5877, 0.7013], ["O", 0.4248, 0.7254, 0.7065], ["Al", 0.1615, 0.6492, 0.6583], ["Sr", 0.9581, 0.0985, 0.8067], ["Al", 0.2537, 0.6609, 0.8198], ["O", 0.7817, 0.3064, 0.9231], ["Sr", 0.3243, 0.49, 0.5823], ["O", 0.2649, 0.6885, 0.7704], ["Al", 0.6969, 0.4916, 0.7881], ["O", 0.8198, 0.694, 0.526], ["Sr", 0.4263, 0.1018, 0.606], ["O", 0.8204, 0.5733, 0.7948], ["Al", 0.1524, 0.2976, 0.6317], ["Al", 0.8902, 0.9251, 0.6887], ["Sr", 0.9875, 0.868, 0.5949], ["O", 0.3813, 0.4809, 0.5175], ["Al", 0.8577, 0.6287, 0.5683], ["O", 0.7823, 0.1096, 0.7718], ["O", 0.0048, 0.5287, 0.4597], ["O", 0.1781, 0.2815, 0.81], ["O", 0.1469, 0.0892, 0.9821], ["Al", 0.2697, 0.9887, 0.7763], ["O", 0.743, 0.7246, 0.9004], ["O", 0.3503, 0.9038, 0.9788], ["O", 0.1919, 0.9177, 0.6075], ["O", 0.6879, 0.3644, 0.759], ["O", 0.9229, 0.2186, 0.5164], ["Al", 0.382, 0.3467, 0.9257], ["O", 0.3574, 0.3953, 0.4195], ["Sr", 0.7451, 0.9064, 0.8629], ["Sr", 0.4577, 0.2656, 0.7531], ["Al", 0.9051, 0.3726, 0.9434], ["O", 0.7237, 0.6858, 0.4539], ["O", 0.3284, 0.4707, 0.9534], ["O", 0.5266, 0.7699, 0.9503], ["O", 0.1798, 0.5253, 0.8255], ["O", 0.409, 0.6576, 0.8333], ["O", 0.9689, 0.8949, 0.8571], ["O", 0.8616, 0.3711, 0.4248], ["Al", 0.5983, 0.1699, 0.4868], ["Sr", 0.0074, 0.0267, 0.9205], ["O", 0.5472, 0.4953, 0.453], ["O", 0.6056, 0.4573, 0.831], ["O", 0.8323, 0.2322, 0.7022], ["O", 0.8667, 0.4824, 0.5874], ["Sr", 0.5874, 0.5701, 0.7005], ["O", 0.0382, 0.1913, 0.7441], ["Sr", 0.6025, 0.1443, 0.9178], ["Al", 0.5029, 0.8412, 0.6834], ["Al", 0.6887, 0.9372, 0.5373], ["O", 0.4021, 0.9064, 0.6485], ["Sr", 0.2306, 0.4928, 0.4702], ["O", 0.0523, 0.9714, 0.4597], ["O", 0.8098, 0.5776, 0.6883], ["O", 0.5722, 0.9173, 0.7207], ["Al", 0.7444, 0.2292, 0.7439], ["O", 0.6225, 0.1474, 0.7237], ["O", 0.6076, 0.0661, 0.5253], ["Sr", 0.8851, 0.7011, 0.749], ["O", 0.0118, 0.2579, 0.9504], ["O", 0.9649, 0.2123, 0.8653], ["Sr", 0.6439, 0.3137, 0.5821], ["O", 0.2776, 0.1293, 0.7525], ["O", 0.394, 0.4238, 0.7984], ["O", 0.0332, 0.2781, 0.6627], ["O", 0.2828, 0.8952, 0.7372], ["O", 0.5774, 0.5903, 0.7723], ["Al", 0.2423, 0.4191, 0.7968], ["O", 0.1235, 0.4014, 0.5934], ["O", 0.6218, 0.1072, 0.9875], ["O", 0.0248, 0.5857, 0.6419], ["O", 0.1394, 0.6227, 0.9771], ["O", 0.81, 0.9071, 0.7314], ["O", 0.4268, 0.4345, 0.7004], ["Al", 0.8988, 0.1089, 0.5499], ["O", 0.7995, 0.0684, 0.9014], ["Al", 0.0228, 0.5138, 0.5944], ["O", 0.0409, 0.0572, 0.5645], ["O", 0.4324, 0.195, 0.6749], ["O", 0.6117, 0.8196, 0.5153], ["O", 0.1958, 0.9754, 0.8861], ["Al", 0.7356, 0.0456, 0.6134], ["O", 0.9974, 0.0335, 0.6839], ["Sr", 0.823, 0.3854, 0.494], ["O", 0.8401, 0.9652, 0.5402], ["Al", 0.5245, 0.4551, 0.5017], ["Al", 0.2816, 0.8206, 0.6334], ["Al", 0.6812, 0.684, 0.5032], ["O", 0.8176, 0.7123, 0.6118], ["O", 0.7031, 0.6023, 0.9663], ["O", 0.5799, 0.308, 0.5112], ["Al", 0.9758, 0.1806, 0.6981], ["O", 0.2233, 0.3766, 0.7452], ["O", 0.8809, 0.849, 0.4275], ["Sr", 0.0934, 0.3773, 0.875], ["Sr", 0.481, 0.7991, 0.7746], ["Al", 0.685, 0.9957, 0.7492], ["O", 0.636, 0.5455, 0.5225], ["Sr", 0.2278, 0.0324, 0.6862], ["Al", 0.7076, 0.8201, 0.6253], ["O", 0.2909, 0.0526, 0.5462], ["O", 0.144, 0.9857, 0.8056], ["Sr", 0.3713, 0.8451, 0.8924], ["O", 0.0024, 0.8084, 0.9526], ["Sr", 0.7071, 0.4986, 0.8971], ["Al", 0.1704, 0.2355, 0.7612], ["O", 0.9377, 0.4856, 0.9102], ["O", 0.7407, 0.886, 0.9656], ["Al", 0.2737, 0.4495, 0.7031]]}, "definitions": "The barrier for holes is the channel's valence edge less the insulator's, and that for electrons is the insulator's conduction edge less the channel's. By our own rule, the glass's valence edge passes over one filled level for every 20 anions, which in oxides usually puts it 0.2 to 0.7 eV under the highest, and with nitrogen can put it further. Its conduction edge passes over up to as many empty levels that are spread over fewer than ten atoms.", "run_times": ["r²SCAN and HSE06 on the channel's crystal in our DFT code (8 atoms): 44 s on 16 vCPUs (Intel Xeon).", "melt, quench and vibrations of the glass with PET-MAD, 6 runs (115 atoms): 1,566 to 2,793 s each on 4 vCPUs (AMD EPYC).", "r²SCAN relaxation of the glass in our DFT code, 6 runs (115 atoms): 110 to 306 s each on 16 vCPUs (AMD EPYC, Intel Xeon).", "levels of the glass in our DFT code, once with HSE06 and twice with dielectric-dependent PBE0, 6 runs (115 atoms): 234 to 694 s each on 16 vCPUs (AMD EPYC, Intel Xeon).", "melt and quench of the insulator on the channel with PET-MAD, 10 runs (242 atoms): 986 to 2,566 s each on 16 vCPUs (AMD EPYC).", "r²SCAN relaxation of the stack in our DFT code, 10 runs (242 atoms): 253 to 791 s each on 16 vCPUs (AMD EPYC, Intel Xeon)."]}